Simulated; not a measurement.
{"formula": "Zr3PdZn8", "space_group": "R3m", "property": "Bader charges", "method": {"name": "r²SCAN, with Bader's analysis of the density", "program": "our DFT code", "known_error": "In our tests on over 100 crystals, our DFT code's and VASP's mean charges of an element differed by 0.01 e in the median, and by about 0.3 e at most, in perchlorates, where our DFT code's match a calculation with all the electrons."}, "notes": ["Sites are numbered by element in the order of the structure's list, and are given only where an element's atoms differ by 0.05 e or more.", "A Bader charge is not an oxidation state: in a salt it's usually smaller, and in an alloy it also counts how the atoms share the space.", "Our own script averages the atoms' charges, and gives any maximum of the density on a bond between two like atoms of a non-metal or metalloid to those atoms.", "Electrons between the atoms, as in an electride, count as an atom's unless the density has a maximum there.", "The remaining notes are on the crystal's structure and ground state.", "r²SCAN can give a metal moments that are too large, or that the real one lacks, and can choose the wrong order."], "caution": "The crystal's structure or ground state is in some doubt; see the notes after the results.", "structure": {"cell": {"a": 5.096, "c": 25.276}, "sites": [["Zr", "3a", 0, 0, 0], ["Zr", "3a", 0, 0, 0.1269], ["Zr", "3a", 0, 0, 0.5063], ["Pd", "3a", 0, 0, 0.6251], ["Zn", "3a", 0, 0, 0.3146], ["Zn", "3a", 0, 0, 0.8154], ["Zn", "9b", 0.1662, 0.8338, 0.3979], ["Zn", "9b", 0.1663, 0.8337, 0.8992]], "relaxed_in": "r²SCAN", "starting_structure": "a calculated one from the Alexandria database"}, "values": {"mean_charges_e": {"Zr": 1.25, "Pd": -0.71, "Zn": -0.38}, "charges_of_unlike_sites_e": {"Zr1": 1.42, "Zr2": 1.15, "Zr3": 1.17, "Zn1": -0.23, "Zn2": -0.58, "Zn3": -0.44, "Zn4": -0.31}, "mean_basin_volumes_Å3": {"Zr": 16.0, "Pd": 20.5, "Zn": 15.1}}, "ground_state": {"method": "r²SCAN", "program": "our DFT code", "energy_above_hull_meV_per_atom": 21, "magnetic_order": "ferromagnetic", "kind_of_order_is_decided_in_this_method": false}, "notes_on_the_results": {"notes": ["The remaining notes are on the crystal's structure and ground state.", "The magnetic order is undecided, since the lowest states are too close to rank with confidence."]}, "run_times": {"this_property": ["Our DFT code, r²SCAN single point with Bader charges (12 atoms, 512 k-points, spin-polarised): 33 s on 16 vCPUs (AMD EPYC)."]}}